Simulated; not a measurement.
{"film": "amorphous In–Ga–Zn oxide (In:Ga:Zn = 2:1:3)", "defect": "none", "method": "Plane-wave PAW DFT in VASP 6.6.1, with the potentials In_d, Ga_d_GW, Zn, O and H, at 450 eV, in a periodic amorphous cell of about 72 metal atoms, made self-consistent at the one k-point (¼, ¼, ¼). Each run begins with a rough one in PBEsol, which in a charged cell gives a BRMIX warning, as it starts from neutral atoms. Every run is a single point at a structure that r²SCAN relaxed in our DFT code, in a cell that a learned potential had quenched. r²SCAN and LAK are meta-GGAs, and HSE06 is a screened hybrid. A quadrupole coupling, as NMR sees it, is C_Q = eQV_zz/h, where V_zz is the largest principal value in size of the electric field gradient at the nucleus, with the atoms at rest and no spin. η is that tensor's asymmetry, from 0 to 1, and near 1 the sign of C_Q means little. Q is 2.85783 for ²H, −25.58 for ¹⁷O, 772 for ¹¹⁵In, 107 for ⁷¹Ga and 122 for ⁶⁷Zn, in mb (Pyykkö, Mol. Phys. 116, 1328, 2018), the last good to 8%. The cores are frozen, so their polarisation is left out. Semicore r²SCAN frees the s and p shells under the metals' d shells, with their _sv_GW potentials at 520 eV. In, Ga and Zn count as bonded to O within 2.65, 2.35 and 2.5 Å, and to H within 2.45, 2.2 and 2.25, and H to O within 1.3.", "film's_making": "The film is modelled by 7 cubic, periodic and stoichiometric cells of 162 atoms, with no surface and no hydrogen of their own. A learned potential cooled each from a melt, at 10 K/ps from 1,900 to 700 K, at no pressure. 3 more of this film's cells were dropped for beginning to crystallise. r²SCAN relaxed the cells to zero pressure, though a cube keeps a shear stress of about 1 GPa, and aged them: it put a vacancy (neutral, and +2) or a proton at each O, or a hydride beside each metal atom, relaxed, undid that and relaxed again, and kept any form that was over 0.04 eV lower with no O–O or metal–metal bond. A wider search can still find lower ones. A sputtered or ALD film isn't made so, and its structure may differ.", "known_errors": "Against PySCF's r²SCAN with all electrons in 11 small molecules, the gradients at In, Ga and Zn were on average 10 to 12% too small with the usual potentials, and 2 to 4% with semicore ones, which free the next s and p shells. With either they were about 4% too small at O, and 3% too large at H. In four cells of amorphous InGaZnO₄, semicore potentials raised In's by 10%, Ga's by 9% and Zn's by 4%. No value here is corrected for that. In five defects' cells with the usual potentials, a cutoff of 600 eV or four k-points moved an element's in r²SCAN by under 1% on average. No larger cell was tried, and no second code has repeated a film.", "lab_check": "Against seven measured couplings of Zn, Ga and O in crystalline oxides and hydroxides, r²SCAN's median miss was 20%, which misses our bar of 15%, LAK's 20% and HSE06's 18%. r²SCAN's were 20 to 26% too small at three Ga, 43% at the one Zn, and up to 17% too large at three O. With semicore potentials, which we tried afterwards, its median miss was 18%. We found none at In or H, or in a film.", "series": "Quadrupole couplings: perfect cells of amorphous In–Ga–Zn oxide (In:Ga:Zn = 2:1:3)", "cell": {"name": "cell 6", "atoms": "In24 Ga12 Zn36 O90", "side_Å": 12.56, "film's_density_g/cm³": 6.06}, "¹¹⁵In": {"columns": "the atom (and its neighbours), its shortest and longest bonds in Å, C_Q in MHz in r²SCAN, LAK, HSE06 and semicore r²SCAN, and η in r²SCAN", "rows": ["0 (6 O) 2.10 2.30 -102 -100 -106 -110 0.45", "1 (5 O) 2.09 2.22 224 221 234 253 0.91", "2 (6 O) 2.12 2.38 177 176 183 197 0.49", "3 (6 O) 2.05 2.37 256 254 270 286 0.70", "4 (6 O) 2.06 2.31 -164 -163 -174 -172 0.36", "5 (6 O) 2.09 2.47 125 124 130 136 0.92", "6 (5 O) 2.03 2.23 -168 -165 -178 -189 0.55", "7 (6 O) 2.06 2.47 360 357 378 399 0.94", "8 (4 O) 2.01 2.14 346 342 368 380 0.38", "9 (6 O) 2.07 2.49 -214 -214 -223 -225 0.17", "10 (5 O) 2.05 2.26 -370 -368 -391 -395 0.29", "11 (6 O) 2.08 2.48 -206 -206 -217 -216 0.82", "12 (6 O) 2.13 2.41 208 206 218 226 0.62", "13 (6 O) 2.08 2.40 180 178 189 207 0.88", "14 (6 O) 2.08 2.50 162 161 171 191 0.72", "15 (5 O) 2.05 2.20 207 205 216 225 0.41", "16 (5 O) 2.03 2.57 -277 -275 -294 -294 0.42", "17 (6 O) 2.08 2.30 -247 -245 -260 -255 0.45", "18 (6 O) 2.11 2.53 145 143 154 162 0.74", "19 (6 O) 2.10 2.58 183 181 190 206 0.41", "20 (6 O) 2.14 2.28 -107 -106 -113 -125 0.68", "21 (6 O) 2.08 2.59 160 159 166 176 0.95", "22 (5 O) 2.09 2.25 121 119 128 131 0.73", "23 (5 O) 2.11 2.32 196 195 209 222 0.84"], "mean_size_of_C_Q_MHz": {"all": {"r²SCAN": 204, "LAK": 203, "HSE06": 215, "semicore r²SCAN": 224}, "the 7 with 5 O": {"r²SCAN": 223, "LAK": 221, "HSE06": 236, "semicore r²SCAN": 244}, "the 16 with 6 O": {"r²SCAN": 187, "LAK": 186, "HSE06": 196, "semicore r²SCAN": 205}}}, "⁷¹Ga": {"columns": "the atom (and its neighbours), its shortest and longest bonds in Å, C_Q in MHz in r²SCAN, LAK, HSE06 and semicore r²SCAN, and η in r²SCAN", "rows": ["24 (4 O) 1.84 1.91 -21.3 -21.3 -22.1 -23.3 0.88", "25 (4 O) 1.81 1.89 15.3 15.5 16.1 16.7 0.28", "26 (5 O) 1.87 2.09 -7.9 -8.1 -8.3 -8.7 0.93", "27 (5 O) 1.87 2.06 -12.5 -12.7 -13.0 -13.6 0.20", "28 (5 O) 1.83 2.13 -22.5 -22.6 -23.3 -23.9 0.30", "29 (4 O) 1.83 1.89 15.8 15.8 16.5 16.8 0.60", "30 (4 O) 1.80 1.89 17.1 17.1 17.6 18.6 0.76", "31 (4 O) 1.86 1.88 10.0 10.0 10.3 11.2 0.75", "32 (4 O) 1.84 1.88 8.8 8.6 9.0 9.7 0.69", "33 (4 O) 1.82 1.89 14.5 14.7 15.0 15.7 0.35", "34 (5 O) 1.85 2.00 14.8 14.8 15.3 15.9 0.46", "35 (4 O) 1.82 1.90 20.3 20.5 21.2 22.1 0.13"], "mean_size_of_C_Q_MHz": {"all": {"r²SCAN": 15.1, "LAK": 15.1, "HSE06": 15.6, "semicore r²SCAN": 16.4}, "the 8 with 4 O": {"r²SCAN": 15.4, "LAK": 15.4, "HSE06": 16.0, "semicore r²SCAN": 16.8}, "the 4 with 5 O": {"r²SCAN": 14.4, "LAK": 14.6, "HSE06": 15.0, "semicore r²SCAN": 15.5}}}, "⁶⁷Zn": {"columns": "the atom (and its neighbours), its shortest and longest bonds in Å, C_Q in MHz in r²SCAN, LAK, HSE06 and semicore r²SCAN, and η in r²SCAN", "rows": ["36 (4 O) 1.94 2.09 -12.5 -12.7 -12.9 -13.1 0.47", "37 (4 O) 1.93 2.01 16.0 16.2 16.3 17.0 0.31", "38 (5 O) 2.04 2.16 17.3 17.8 17.4 18.1 0.67", "39 (4 O) 1.92 2.04 -16.9 -17.2 -17.6 -16.9 0.54", "40 (5 O) 1.94 2.16 -14.5 -14.8 -15.1 -15.6 0.83", "41 (4 O) 1.94 2.05 23.7 24.2 23.8 24.8 0.43", "42 (5 O) 2.00 2.25 18.3 18.8 18.5 18.9 0.48", "43 (5 O) 1.95 2.31 25.5 26.1 25.9 27.0 0.74", "44 (4 O) 1.90 2.05 -20.5 -20.8 -21.4 -22.0 0.48", "45 (4 O) 1.92 2.32 33.4 34.3 33.8 36.0 0.65", "46 (4 O) 1.86 2.06 -21.8 -22.0 -22.7 -22.9 0.35", "47 (4 O) 1.89 2.16 27.7 28.3 28.4 28.3 0.79", "48 (5 O) 2.00 2.17 11.4 11.7 11.8 11.9 0.35", "49 (4 O) 1.93 2.27 26.6 27.2 27.0 27.7 0.62", "50 (4 O) 1.90 2.00 -19.3 -19.5 -20.1 -20.5 0.64", "51 (4 O) 1.92 1.99 11.7 11.9 11.8 12.1 0.82", "52 (4 O) 1.97 2.01 43.9 44.7 44.2 45.0 0.06", "53 (4 O) 1.88 2.03 21.6 22.0 22.1 20.6 0.74", "54 (4 O) 1.89 2.04 -20.5 -20.8 -21.6 -21.7 0.81", "55 (4 O) 1.93 2.16 -19.2 -19.5 -19.9 -19.9 0.81", "56 (4 O) 1.93 2.16 22.0 22.5 22.3 23.1 0.86", "57 (4 O) 1.94 1.97 17.7 18.0 17.9 18.9 0.72", "58 (4 O) 1.93 2.04 25.3 25.8 25.6 26.7 0.94", "59 (5 O) 1.88 2.32 -31.3 -31.8 -32.5 -30.9 0.42", "60 (4 O) 1.89 2.03 26.7 27.1 26.9 27.9 0.34", "61 (4 O) 1.93 2.00 -20.0 -20.1 -20.9 -19.8 0.89", "62 (4 O) 1.85 2.06 -28.6 -28.9 -30.1 -29.1 0.47", "63 (4 O) 1.99 2.10 -21.3 -21.8 -22.1 -22.1 0.71", "64 (4 O) 1.92 2.05 15.0 15.3 15.4 14.9 0.21", "65 (4 O) 1.91 2.08 -12.6 -12.8 -13.1 -12.2 0.71", "66 (4 O) 1.95 2.04 19.8 20.3 20.3 20.6 0.54", "67 (5 O) 2.03 2.19 16.5 17.0 16.6 18.1 0.65", "68 (4 O) 1.95 2.21 29.1 29.7 29.4 30.9 0.59", "69 (5 O) 1.95 2.14 9.8 10.0 10.2 9.7 0.65", "70 (5 O) 1.92 2.20 27.2 27.7 27.4 27.9 0.92", "71 (5 O) 1.92 2.40 -21.5 -21.9 -22.5 -22.5 0.90"], "mean_size_of_C_Q_MHz": {"all": {"r²SCAN": 21.3, "LAK": 21.7, "HSE06": 21.8, "semicore r²SCAN": 22.1}, "the 26 with 4 O": {"r²SCAN": 22.1, "LAK": 22.4, "HSE06": 22.6, "semicore r²SCAN": 22.9}, "the 10 with 5 O": {"r²SCAN": 19.3, "LAK": 19.8, "HSE06": 19.8, "semicore r²SCAN": 20.1}}}, "¹⁷O": {"columns": "the atom (and its neighbours), its shortest and longest bonds in Å, C_Q in MHz in r²SCAN, LAK, HSE06 and semicore r²SCAN, and η in r²SCAN", "rows": ["72 (InGaZn2) 1.85 2.32 2.73 2.57 2.87 2.72 0.60", "73 (In2GaZn) 1.89 2.30 -1.99 -1.88 -2.14 -2.00 0.71", "74 (In3Zn) 2.09 2.32 -2.68 -2.54 -2.89 -2.69 0.29", "75 (In3) 2.09 2.14 5.21 4.79 5.53 5.20 0.31", "76 (In4) 2.11 2.47 1.56 -1.44 1.69 1.55 0.98", "77 (InGa2) 1.80 2.09 5.00 4.70 5.18 4.99 0.08", "78 (GaZn3) 1.84 2.15 -3.12 -2.97 -3.27 -3.14 0.38", "79 (In2Zn2) 1.98 2.21 1.20 1.16 1.30 1.20 0.59", "80 (In2Ga) 1.84 2.17 4.48 4.16 4.71 4.48 0.44", "81 (In2Zn2) 1.97 2.28 2.56 2.48 2.59 2.53 0.52", "82 (In2Zn2) 2.03 2.32 -2.55 -2.37 -2.71 -2.55 0.83", "83 (InGaZn2) 1.84 2.25 2.07 -1.97 2.15 2.08 0.94", "84 (In3Zn) 1.96 2.37 2.70 2.55 2.86 2.70 0.77", "85 (InGaZn2) 1.89 2.17 1.69 1.69 1.75 1.71 0.45", "86 (In2GaZn) 1.87 2.49 4.04 3.85 4.13 4.04 0.84", "87 (InZn4) 1.96 2.31 -1.45 -1.39 -1.51 -1.44 0.92", "88 (InGa2Zn) 1.83 2.40 3.20 3.03 3.35 3.21 0.86", "89 (InGaZn2) 1.94 2.14 3.99 3.78 4.13 3.99 0.92", "90 (In2Zn2) 1.98 2.13 -2.94 -2.90 -2.95 -2.92 0.26", "91 (In2Ga) 1.87 2.21 4.94 4.68 5.17 4.96 0.18", "92 (InZn3) 1.94 2.19 1.20 1.20 1.26 1.20 0.46", "93 (In2Zn2) 1.97 2.23 -1.86 -1.77 -1.93 -1.85 0.28", "94 (Zn4) 1.99 2.03 -2.91 -2.83 -2.98 -2.89 0.72", "95 (In2Ga) 1.84 2.31 -4.92 -4.67 -5.16 -4.92 0.98", "96 (InGaZn2) 1.84 2.22 -2.44 -2.31 -2.56 -2.44 0.60", "97 (InGa2Zn) 1.87 2.57 3.25 3.07 3.40 3.26 0.81", "98 (In2GaZn2) 1.97 2.58 1.75 1.65 1.80 1.74 0.57", "99 (Ga2Zn) 1.82 1.97 5.30 4.92 5.55 5.31 0.43", "100 (In2Zn2) 1.90 2.21 3.32 3.07 3.50 3.32 0.43", "101 (InGaZn) 1.84 2.09 4.31 3.94 4.56 4.31 0.08", "102 (InGaZn) 1.81 2.09 4.12 3.82 4.34 4.13 0.10", "103 (In2GaZn) 1.87 2.43 -3.27 -3.19 -3.36 -3.27 0.84", "104 (InGaZn2) 1.94 2.27 1.97 1.92 -2.06 1.98 0.96", "105 (In2Zn2) 1.94 2.47 -2.84 -2.73 -2.99 -2.83 0.68", "106 (InZn3) 1.95 2.13 2.56 2.37 2.67 2.56 0.62", "107 (InZn2) 1.90 2.08 3.15 2.92 3.33 3.13 0.92", "108 (Ga2Zn) 1.83 1.89 5.14 4.82 5.36 5.16 0.31", "109 (InZn3) 1.99 2.16 2.87 2.71 3.03 2.88 0.68", "110 (In2Zn2) 2.00 2.18 1.76 1.62 1.87 1.75 0.35", "111 (InZn3) 1.93 2.23 -2.81 -2.64 -3.01 -2.81 0.80", "112 (In2Zn2) 1.95 2.20 1.53 1.53 1.46 1.52 0.56", "113 (InGaZn) 1.86 2.15 5.09 4.84 5.24 5.09 0.29", "114 (InGaZn2) 1.92 2.17 -2.45 -2.37 -2.51 -2.43 0.58", "115 (InGa2) 1.82 2.15 4.59 -4.30 4.78 4.60 0.96", "116 (InZn2) 1.90 2.12 3.79 3.54 3.96 3.79 0.35", "117 (InZn2) 1.92 2.13 -1.49 -1.47 -1.55 -1.49 0.24", "118 (InGaZn) 1.84 2.11 -5.36 -5.09 -5.61 -5.36 0.75", "119 (In3Zn) 2.05 2.29 -1.87 -1.81 -1.95 -1.85 0.68", "120 (InZn3) 1.93 2.48 2.56 2.45 2.66 2.55 0.90", "121 (In2Ga) 1.89 2.19 5.47 5.15 5.70 5.48 0.35", "122 (InZn3) 1.93 2.21 3.86 3.62 4.04 3.84 0.64", "123 (InGaZn2) 1.85 2.26 2.06 2.02 -2.13 2.07 0.98", "124 (Ga2Zn) 1.84 2.00 4.02 3.80 4.15 4.03 0.85", "125 (In3Ga) 1.91 2.30 2.99 2.89 3.09 2.99 0.68", "126 (In3Zn) 1.96 2.40 2.30 -2.12 2.44 2.29 0.96", "127 (In2Zn2) 1.97 2.19 3.73 3.51 3.92 3.72 0.53", "128 (Zn4) 1.88 1.99 1.55 1.53 1.54 1.54 0.81", "129 (GaZn3) 1.86 2.16 3.54 3.48 -3.64 3.52 0.99", "130 (In2Zn) 1.97 2.13 5.70 5.30 5.98 5.70 0.28", "131 (InGaZn2) 1.98 2.28 2.14 2.03 2.26 2.16 0.44", "132 (In3Zn2) 2.09 2.38 -2.40 -2.28 -2.51 -2.39 0.72", "133 (In2Zn) 1.89 2.08 4.78 4.38 5.04 4.76 0.57", "134 (InGa2Zn) 1.89 2.53 -4.22 -4.06 -4.36 -4.24 0.60", "135 (In2Zn2) 1.88 2.16 0.81 0.73 0.92 0.81 0.23", "136 (InZn3) 1.98 2.14 2.28 2.14 2.36 2.27 0.09", "137 (In3Zn) 2.01 2.27 2.61 2.44 2.81 2.61 0.33", "138 (In2Ga) 1.90 2.10 5.18 4.89 5.40 5.19 0.71", "139 (In2Zn2) 2.03 2.20 2.93 2.74 3.15 2.93 0.15", "140 (InZn3) 1.97 2.14 2.82 2.59 2.97 2.82 0.55", "141 (InGaZn2) 2.04 2.13 2.78 2.60 2.94 2.79 0.78", "142 (InGaZn2) 1.88 2.19 -2.48 -2.33 -2.63 -2.49 0.14", "143 (In3Zn) 2.00 2.59 2.98 -2.81 3.19 2.98 1.00", "144 (In2Ga2) 1.85 2.50 -3.51 -3.29 -3.63 -3.52 0.93", "145 (InGaZn2) 1.98 2.18 4.37 4.14 4.54 4.37 0.43", "146 (InGaZn2) 1.90 2.20 2.40 2.33 2.47 2.39 0.70", "147 (In2Zn2) 1.94 2.28 1.54 1.39 1.63 1.53 0.89", "148 (In3Zn) 1.94 2.29 3.44 3.23 3.63 3.43 0.35", "149 (InZn3) 1.93 2.12 1.07 1.01 1.11 1.08 0.88", "150 (InZn3) 1.94 2.13 1.51 1.45 1.55 1.50 0.58", "151 (InZn3) 1.95 2.11 -2.35 -2.15 -2.51 -2.37 0.96", "152 (InGaZn2) 1.88 2.41 -2.63 -2.51 -2.73 -2.63 0.86", "153 (In4) 2.08 2.40 -2.37 -2.22 -2.50 -2.35 0.49", "154 (In3Zn) 2.12 2.25 -2.33 -2.14 -2.53 -2.30 0.48", "155 (InGa2) 1.88 2.17 4.81 4.53 5.02 4.81 0.25", "156 (Zn4) 1.92 2.05 2.56 2.43 2.63 2.55 0.79", "157 (GaZn3) 1.96 2.03 -3.16 -3.07 -3.27 -3.16 0.71", "158 (In2Zn2) 1.93 2.25 -2.37 -2.31 2.48 -2.37 0.94", "159 (InZn2) 1.85 2.06 5.10 4.66 5.34 5.09 0.52", "160 (InGaZn2) 1.86 2.25 -2.52 -2.39 -2.68 -2.55 0.69", "161 (InZn3) 1.90 2.11 -2.97 -2.84 -3.14 -2.94 0.43"], "mean_size_of_C_Q_MHz": {"all": {"r²SCAN": 3.06, "LAK": 2.89, "HSE06": 3.2, "semicore r²SCAN": 3.06}, "the 22 with 3 metals": {"r²SCAN": 4.63, "LAK": 4.33, "HSE06": 4.85, "semicore r²SCAN": 4.63}, "the 65 with 4 metals": {"r²SCAN": 2.58, "LAK": 2.45, "HSE06": 2.7, "semicore r²SCAN": 2.58}, "the 3 with 5 metals": {"r²SCAN": 1.87, "LAK": 1.78, "HSE06": 1.94, "semicore r²SCAN": 1.85}}}, "run_times": ["r²SCAN ground state, with core levels and field gradients, in VASP (162 atoms): 612 s on 16 vCPUs (Intel Xeon).", "LAK ground state, with core levels and field gradients, in VASP (162 atoms): 703 s on 16 vCPUs (AMD EPYC).", "HSE06 ground state, with core levels and field gradients, in VASP (162 atoms): 3,844 s on 16 vCPUs (AMD EPYC).", "semicore r²SCAN ground state, with core levels and field gradients, in VASP (162 atoms): 2,113 s on 16 vCPUs (AMD EPYC)."]}